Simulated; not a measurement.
{"formula": "Li14Mn2S9", "space_group": "P-3", "property": "band gap", "method": {"name": "HSE06, without phonons or spin–orbit coupling", "program": "dft", "known_error": "In our tests on eight chalcogenides of divalent manganese, HSE06 missed the measured gap by 0.3 eV on average, and was about 1 eV too narrow in the one oxide."}, "notes": ["Whether the gap is direct is judged in the zone of the magnetic cell, which is twice as large as the crystal's primitive cell and folds its bands.", "Excitations within a partly filled d shell can absorb light far below this gap.", "The remaining notes are on the crystal's structure and ground state.", "r²SCAN can choose the wrong magnetic order, or give one to a crystal that really has none."], "structure": {"cell": {"a": 7.04, "c": 9.873}, "sites": [["Li", "2c", 0, 0, 0.2511], ["Li", "6g", 0.0229, 0.3467, 0.0891], ["Li", "6g", 0.0386, 0.6773, 0.4111], ["Mn", "2d", "1/3", "2/3", 0.7441], ["S", "1a", 0, 0, 0], ["S", "2d", "1/3", "2/3", 0.986], ["S", "6g", 0.0258, 0.6883, 0.6616]], "relaxed_in": "r²SCAN", "starting_structure": "a calculated one from the Materials Project"}, "values": {"band_gap_eV": 3.83, "gap_type": "indirect", "least_direct_gap_eV": 3.92}, "ground_state": {"method": "r²SCAN", "program": "dft", "energy_above_hull_meV_per_atom": 15, "band_gap_eV": 2.86, "magnetic_order": "antiferromagnetic"}, "run_times": {"this_property": ["HSE06 single point with band energies (50 atoms, 8 k-points, bands at 5 k-points, spin-polarised): 2.1 min on 32 vCPUs (Intel Xeon)."]}}